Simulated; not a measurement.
{"formula": "KB5O6(OH)4·2H2O", "space_group": "Aea2", "property": "Seebeck coefficient against doping and temperature", "of": {"carriers": "holes"}, "method": {"name": "Boltzmann equation at a constant relaxation time, on HSE06's bands with spin–orbit coupling, as our own script fitted them to its levels and r²SCAN's", "program": "The DFT code and BoltzTraP2 26.3.1", "known_error": "In our only tests with gaps over 1 eV in r²SCAN, on three oxides and TiCoSb, whose gaps reach 2.2 eV, it fell short of all 14 measured coefficients, typically by a third. Our checks add no k-points between the lines that a note describes, so a value can occasionally be off by several times what they show, above all where many bands cross near an edge, as in a supercell."}, "notes": ["Each mass is that of one parabolic band with as many holes and the same conductivity or Seebeck coefficient.", "The values without an axis are for grains of all orientations side by side.", "While one sign of carrier conducts, the coefficient depends on how the relaxation time changes with energy, and not on its length. The second set of values has scattering in proportion to the density of states, which in doped crystals missed measurements by more, nearly always falling short, and sometimes had the wrong sign.", "The highest power factor is sought among the dopings of 10¹⁷ to 10²¹ per cm³ that give the coefficient the carriers' own sign, and leave the Fermi level within 0.5 eV of the gap.", "Doping only moves the Fermi level in the static crystal's bands, which is crude at 10²¹ per cm³. Phonon drag and polarons are left out, and whether the crystal can be so doped or so heated isn't calculated.", "The remaining notes are on the crystal's structure and ground state.", "The gap in r²SCAN+rVV10 is typically 20 to 30% too narrow, by our tests."], "caution": "Some of these results are doubtful; see the notes after them.", "structure": {"cell": {"a": 10.951, "b": 11.071, "c": 8.826}, "sites": [["K", "4a", 0, 0, -0.0017], ["H", "8b", 0.0119, 0.2427, 0.2699], ["H", "8b", 0.0237, 0.3566, 0.1639], ["H", "8b", 0.1609, 0.1721, 0.7295], ["H", "8b", 0.251, 0.3147, 0.1442], ["B", "4a", 0, 0, 0.4025], ["B", "8b", 0.1909, 0.0949, 0.3071], ["B", "8b", 0.2067, 0.4454, 0.9996], ["O", "8b", 0.0145, 0.1736, 0.7571], ["O", "8b", 0.0672, 0.0855, 0.3051], ["O", "8b", 0.0836, 0.4305, 1.0003], ["O", "8b", 0.215, 0.3851, 0.5917], ["O", "8b", 0.2379, 0.0268, 0.9031], ["O", "8b", 0.2486, 0.1742, 0.2135]], "relaxed_in": "r²SCAN+rVV10", "starting_structure": "a calculated one from the Materials Project"}, "values": {"net_doping_per_cm3": [1e+18, 1e+19, 1e+20, 1e+21], "seebeck_coefficient_microvolt_per_K": {"300 K": [714, 516, 318, 127], "600 K": [760, 562, 363, 160], "900 K": [787, 588, 390, 189]}, "seebeck_coefficient_with_scattering_by_density_of_states_microvolt_per_K": {"300 K": [668, 470, 273, 92], "600 K": [750, 552, 354, 161], "900 K": [793, 595, 397, 202]}, "seebeck_coefficient_by_axis_microvolt_per_K": {"a": {"300 K": [701, 503, 305, 112], "600 K": [746, 547, 348, 144], "900 K": [764, 565, 366, 161]}, "b": {"300 K": [699, 500, 302, 102], "600 K": [740, 542, 343, 138], "900 K": [774, 575, 377, 177]}, "c": {"300 K": [752, 554, 357, 166], "600 K": [790, 591, 392, 189], "900 K": [816, 617, 419, 218]}}, "conductivity_over_relaxation_time_1e18_per_ohm_m_s": {"300 K": [0.0028, 0.027, 0.27, 2.1], "600 K": [0.0015, 0.015, 0.15, 1.3], "900 K": [0.0011, 0.011, 0.11, 0.95]}, "conductivity_over_relaxation_time_by_axis_1e18_per_ohm_m_s": {"a": {"300 K": [0.0039, 0.039, 0.38, 2.8], "600 K": [0.0019, 0.019, 0.19, 1.6], "900 K": [0.0013, 0.013, 0.12, 1.1]}, "b": {"300 K": [0.0021, 0.021, 0.21, 1.5], "600 K": [0.001, 0.01, 0.098, 0.79], "900 K": [0.00066, 0.0066, 0.065, 0.55]}, "c": {"300 K": [0.0022, 0.022, 0.22, 2.0], "600 K": [0.0016, 0.016, 0.16, 1.5], "900 K": [0.0013, 0.013, 0.13, 1.2]}}, "fermi_level_below_the_valence_band_top_eV": {"300 K": [-0.16, -0.1, -0.04, 0.03], "600 K": [-0.38, -0.26, -0.14, -0.01], "900 K": [-0.61, -0.43, -0.25, -0.06]}, "conductivity_mass_in_electron_masses": {"300 K": [10, 10, 11, 13], "600 K": [19, 19, 19, 22], "900 K": [26, 26, 26, 30]}, "seebeck_mass_in_electron_masses": {"300 K": [5.5, 5.5, 5.5, 4.8], "600 K": [3.9, 3.9, 3.9, 3.4], "900 K": [3.2, 3.2, 3.2, 2.9]}, "highest_power_factor_over_relaxation_time_1e10_W_per_m_K2_s": {"300 K": 4.1, "600 K": 3.5, "900 K": 3.4}, "doping_at_that_power_factor_per_cm3": {"300 K": 5e+20, "600 K": 6e+20, "900 K": 9e+20}, "seebeck_coefficient_at_that_power_factor_microvolt_per_K": {"300 K": 189, "600 K": 202, "900 K": 199}, "gap_of_these_bands_eV": 7.57}, "ground_state": {"method": "r²SCAN+rVV10", "program": "dft", "energy_above_hull_meV_per_atom": 6, "magnetic_order": "none"}, "notes_on_the_results": {"notes": ["The holes are so heavy that they may hop rather than move in bands, which the calculation assumes.", "The bands are r²SCAN's, corrected by a fit to HSE06's own levels at 35 k-points. Near the edges the fit misses a point that is left out of it by about 1 meV, on average.", "The bands have a gap of 7.57 eV, against a gap of 6.39 eV in r²SCAN with spin–orbit coupling.", "Within 0.3 eV of their top, the valence bands have maxima at Γ (one valley), at the zone-boundary point k = (0.5, 0.5, 0.5) (one valley, 0.08 eV lower) and at the zone-boundary point k = (0, 1, 0) (one valley, 0.30 eV lower). Here k is in the reciprocal axes of the conventional cell. Valleys with a barrier of under 15 meV between them count as one. Where two bands cross, the interpolation can make the crossing look like a valley.", "The sums count the calculated bands' states within 1.2 eV of the band edges, with BoltzTraP2's limit on the Fermi function's argument (fd._FD_XMAX) set to 60. For the second set, our script finds the mean squared velocity at each energy in bins of 0.005 meV, on up to eight randomly shifted k-meshes.", "BoltzTraP2 interpolated the bands from 160 k-points that symmetry leaves distinct, and misses further points near the edges by about 1 meV. The crystal's lattice planes lie up to 11.0 Å apart, so each k-point near a band edge was put on a line of 12 across the zone, at right angles to those planes. As a check, the sums were repeated with lines of half as many, and with a Fourier series that is smoother from one line to the next, each time with other random shifts. That changes the given tables of Seebeck coefficients and conductivities by 5% or less, with a coefficient's size taken as at least 86 μV/K and at most 500.", "The remaining notes are on the crystal's structure and ground state.", "Learned potentials relaxed some other structures of this formula and put them higher, and DFT didn't calculate them, so one may still be lower."]}, "run_times": {"this_property": ["r²SCAN single point (52 atoms, 24 k-points): 31 s on 4 vCPUs (AMD EPYC).", "r²SCAN single point (52 atoms, 96 k-points): 21 s on 16 vCPUs (AMD EPYC).", "r²SCAN single point with band energies, 2 runs (52 atoms, 24 k-points): 9 s (bands at 4 k-points) and 28 s (bands at 42 k-points) on 16 vCPUs (AMD EPYC).", "r²SCAN+SOC single point with band energies, 4 runs (52 atoms, 24 k-points): from 38 s (bands at 8 k-points) to 2.2 min (bands at 56 k-points) on 16 vCPUs (Intel Xeon), summing to 5.1 min.", "Gaussian-process model of a hybrid's correction to the bands, 3 runs: 1 to 2 s each on 4 vCPUs (AMD EPYC), summing to 5 s.", "HSE06+SOC single point with band energies, 4 runs (52 atoms, 8 k-points, light settings): from 3.8 min (bands at 6 k-points) to 7.2 min (bands at 9 k-points) on 32 vCPUs (Intel Xeon), summing to 20 min.", "r²SCAN+SOC single point with band energies, 2 runs (52 atoms, 24 k-points, bands at 51 k-points): 2.8 to 5.3 min each on 16 vCPUs (Intel Xeon).", "BoltzTraP2, band interpolation and Boltzmann transport, 3 runs (52 atoms, 52 bands): from 28 s (160 irreducible k-points) to 32 s (95 irreducible k-points) on 4 vCPUs (AMD EPYC), summing to 91 s.", "BoltzTraP2, band interpolation and search for valleys (52 atoms, 52 bands, 64 irreducible k-points): 1 s on 4 vCPUs (AMD EPYC).", "Together these used 15 vCPU-hours."]}}